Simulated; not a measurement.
{"formula": "LaMnZr2N4", "space_group": "Cmcm", "property": "band gap", "method": {"name": "HSE06, without phonons or spin–orbit coupling", "program": "dft", "known_error": "In our tests HSE06 left no gap in two magnets that are measured to have one of about 1 eV or more."}, "notes": ["The calculation keeps the crystal's symmetry, so it could miss a gap that needs orbitals or charges to order, or atoms to pair.", "The remaining notes are on the crystal's structure and ground state.", "r²SCAN can give a metal moments that are too large, or that the real one lacks, and can choose the wrong order."], "caution": "The crystal's structure or ground state is in some doubt; see the notes after the results.", "structure": {"cell": {"a": 3.311, "b": 11.245, "c": 11.273}, "sites": [["La", "4c", 0, 0.1017, 0.25], ["Mn", "4c", 0, 0.8349, 0.25], ["Zr", "8f", 0, 0.3693, 0.0465], ["N", "4a", 0, 0, 0], ["N", "4c", 0, 0.4325, 0.25], ["N", "8f", 0, 0.2675, 0.6116]], "relaxed_in": "r²SCAN", "starting_structure": "a calculated one from the Alexandria database"}, "values": {"band_gap_eV": 0.0}, "ground_state": {"method": "r²SCAN", "program": "dft", "energy_above_hull_meV_per_atom": 24, "band_gap_eV": 0.0, "magnetic_order": "antiferromagnetic"}, "notes_on_the_results": {"notes": ["The remaining notes are on the crystal's structure and ground state.", "In its magnetic order, a distortion shifts atoms by up to 0.02 Å, which is averaged out in the structure that is given."]}, "run_times": {"this_property": ["HSE06 single point with band energies, 2 runs (32 atoms, 40 k-points, bands at 8 k-points, spin-polarised): 1.9 to 2.1 min each on 32 vCPUs (AMD EPYC).", "PBEsol+U single point, 2 runs (32 atoms, 8 k-points, spin-polarised): 16 to 22 s each on 4 vCPUs.", "PBEsol+U search for the lowest filling of the orbitals (32 atoms, 8 k-points, spin-polarised, light settings): 32 s on 4 vCPUs (Intel Xeon).", "Together these used 2.2 vCPU-hours."]}}